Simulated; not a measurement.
{"formula": "Ag6TeF12", "space_group": "R-3", "property": "magnetic moments under pressure", "method": {"name": "r²SCAN, from cells of slightly less and more volume with the shape and atoms relaxed, at 0 K", "program": "dft", "known_error": "In our tests of r²SCAN on three strongly magnetic metals, the net moment's fall with pressure was within 12% of the measured one in two of them, but three times too small in YFe₂, and in 29 crystals whose d ln m/d ln V was 1 or more, another meta-GGA found no magnetic order in half, and typically differed by a factor of two in the rest."}, "notes": ["The values leave out spin–orbit coupling.", "The remaining notes are on the crystal's structure and ground state.", "Without a U, r²SCAN can turn an insulating oxide or halide with moments into a metal.", "r²SCAN can give a metal moments that are too large, or that the real one lacks, and can choose the wrong order."], "structure": {"cell": {"a": 10.251, "c": 9.715}, "sites": [["Ag", "18f", 0.036, 0.246, 0.643], ["Te", "3a", 0, 0, 0], ["F", "18f", 0.0154, 0.231, 0.399], ["F", "18f", 0.0511, 0.185, 0.8796]], "relaxed_in": "r²SCAN", "starting_structure": "a calculated one from the Alexandria database"}, "values": {"log_moment_slope_with_log_volume": 0.05, "hydrostatic_bulk_modulus_GPa": 58.2}, "ground_state": {"method": "r²SCAN", "program": "dft", "energy_above_hull_meV_per_atom": 73, "magnetic_order": "ferromagnetic"}, "notes_on_the_results": {"notes": ["With 2% less and more volume (steps of 0.02 in ln V), and the shape and atoms relaxed, in the same magnetic order, the pressure changes by +1.24 and −1.09 GPa, which is a bulk modulus of 58.2 GPa. Each 1% of volume changes a by 0.41% and c by 0.18%.", "The integral of the spin density's size, which is 0.11 μB per atom, changes by −0.11% when squeezed and by +0.09% when stretched, so d ln m/d ln V is 0.05. The net moment doesn't change.", "The remaining notes are on the crystal's structure and ground state.", "The ground state's Fermi level lies about 0.3 eV below a gap of about 2.2 eV, with 2 holes between them for every 19 atoms."]}, "run_times": {"this_property": ["r²SCAN relaxation in a fixed cell, 7 runs (19 atoms, 320 k-points, spin-polarised): from 26 s (1 step) to 52 s (4 steps) on 16 vCPUs (AMD EPYC), summing to 4.7 min."]}}